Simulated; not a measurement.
{"layers_of": "Cl", "formula": "Cl", "series": "Only the coverage changes.", "face": "ε-TaN(10-11)", "about": "Part of a network of reactions for the thermal atomic layer deposition of TaN on itself. The slab was cut from the crystal at rev-vdW-DF2's lattice (a = 5.210, c = 2.913 Å), and is 9.2 Å thick, with its lowest 58% of atoms held and N outermost. In rev-vdW-DF2 it had the lowest surface energy of 12 endings with the film's own formula, of 4 low-index faces that aren't polar, each in its smallest cell. In rev-vdW-DF2's tests of this slab with Cl, CO and an adatom, a finer k-mesh than the energies' moved an energy of adsorption by up to 0.02 eV (0.7%), a wider cell (where the site was the same) by 0.006 eV (0.3%), and more held layers by 0.03 eV (1.1%), where the percentages are of those energies' mean size. Vibrations are taken on a rigid slab, so by the reduced mass the stretch of a bond to one of its N, other than H's, can be a quarter or more too low. The film is taken to be this form of the crystal, though it may grow in another, or be amorphous.", "method": "Plane-wave PAW DFT in our DFT code. rev-vdW-DF2 made the structures and vibrations, from starts that learned potentials proposed, and r²SCAN+rVV10, optB88-vdW and RPBE are single points on those structures. optB88-vdW is close kin to rev-vdW-DF2, so their agreement shows little. RPBE has no dispersion, so it binds large fragments too weakly, to the slab and to each other. A star marks what is adsorbed. Energies are electronic, with no zero-point energy unless they say so. PET-MAD ran with D3 dispersion. The slab is Ta48N48, with its lowest 56 atoms held, in a cell of 1.12 nm² by 25 Å, with a dipole correction. Its k-mesh is 2×2 shifted for structures and 3×3 shifted for energies, which are extrapolated from a Gaussian smearing of 0.2 eV. Each energy had a search for lower electronic states. rev-vdW-DF2's also tested for a magnet, and the other methods have spin only where it found one. Each layer is the lowest that was found with every copy whole and touching the slab, and with no atom of the slab over about 1.8 Å from its site. It has to repeat with the cell, so an order that doesn't fit is missed. Copies may not come within bonding distance, of about 1.25 single bonds, except by metal, Si or B atoms, or as bare P. Nothing here tests a layer against breaking up, or against a compound of the film.", "known_errors": ["Against 9 binding energies of H, O and small molecules on Ru, Rh and Ir, derived from measurements, the mean absolute error was 0.33 eV (29% of the mean size) in rev-vdW-DF2, 0.49 (43%) in r²SCAN+rVV10, 0.33 (29%) in optB88-vdW and 0.29 (25%) in RPBE. In rev-vdW-DF2, all of them were too strong. RPBE's error is mostly that of NH₃ and two alkanes, which it binds too weakly or not at all. In rev-vdW-DF2, 7 differences between them of over 0.2 eV (0.61 on average) were 25% off, and 100% had the right sign. So rev-vdW-DF2 missed our pass mark (0.2 eV and 25%, with differences under 50% off and 85% right in sign). Trends between faces are barely tested. No measured case had a halogen, a precursor or a large ligand, or was on Mo or a compound.", "Against the 7 densest layers seen in vacuum on Ru and Rh, the mean absolute error was 0.10 of a layer (17% of the mean size) in rev-vdW-DF2, 0.14 (23%) in r²SCAN+rVV10, 0.10 (17%) in optB88-vdW and 0.08 (14%) in RPBE. Ours end where one more molecule binds by under 30 kT, partly at assumed temperatures, and Cl's and Br's were 56% and 31% too dense in rev-vdW-DF2, though slow sticking may limit the measured ones. Against 2 measured falls of binding with coverage on Ru, the mean absolute error was 0.18 eV (41% of the mean size) in rev-vdW-DF2, 0.15 (34%) in r²SCAN+rVV10, 0.18 (40%) in optB88-vdW and 0.07 (16%) in RPBE. So rev-vdW-DF2 met our pass mark (20% in the layers, and 0.2 eV and 50% in the falls). No measured case was of a large ligand, or on Mo or a compound.", "For 42 random fragments and faces, a search twice as long from another seed differed by 0.010 eV a copy on average over 216 counts (4% of their mean change with coverage), and 0.24 at worst, where no atom of the slab had moved by over 0.8 Å. Where one had, it was 0.037 eV a copy on average over 69 counts (11% of their mean change with coverage), and 0.23 at worst.", "In 54 random cases with no spin in the narrower cells, VASP's r²SCAN+rVV10 gave the changes in a copy's mean energy with coverage within 0.011 eV of this program's on average (2.4% of their mean size), and 0.05 eV at worst."], "search": "At each count the learned potential PET-MAD began 64 to 80 relaxations, of ordered and random arrangements and of changes to the lowest. Another learned potential also ranked the lowest, with short anneals. DFT relaxed up to 4 of each count, and a lower one may exist.", "reaction": "½ Cl2(g) → Cl*", "how_to_read": "A further copy's energy is the mean for those added since the row before. Structures have z from the clean slab's highest atom. Only the last listed copy vibrates, with everything else still, and it needn't be a typical one.", "clean_face_in_rev-vdW-DF2": {"sides_Å": [[10.74, 0.0], [0.0, 10.42]], "repeats_of_its_smallest_cell": 4, "work_function_eV": 4.28, "highest_atoms_Å": "N 3.90 6.23 -2.36; N 9.27 8.84 -2.36; N 3.90 1.02 -2.36; N 9.27 3.63 -2.36; N 3.04 3.61 -1.82; N 8.41 6.21 -1.82; N 3.04 8.82 -1.82; N 8.41 1.00 -1.82; Ta 4.98 2.63 -1.22; Ta 10.35 5.23 -1.22; Ta 4.98 7.84 -1.22; Ta 10.35 0.02 -1.22; Ta 1.49 2.60 -0.89; Ta 6.86 5.21 -0.89; Ta 1.49 7.81 -0.89; Ta 6.86 0.00 -0.89; N 1.63 5.80 -0.83; N 7.01 8.41 -0.83; N 1.64 0.59 -0.83; N 7.01 3.20 -0.83; Ta 3.73 5.24 -0.56; Ta 9.10 7.85 -0.56; Ta 3.73 0.03 -0.56; Ta 9.10 2.64 -0.56; N 10.74 3.59 0.00; N 5.37 6.20 0.00; N 10.74 8.80 0.00; N 5.37 0.99 0.00"}, "layers": [{"copies": 1, "per_nm²": 0.9, "each_further_copy_eV": {"rev-vdW-DF2": -3.35, "r²SCAN+rVV10": -3.65, "optB88-vdW": -3.41, "RPBE": -2.96, "range": "0.69 eV, 21% of their mean size (0.30 eV without RPBE)", "signs": "agree"}, "in_rev-vdW-DF2": {"copies_by_their_bonds": {"Cl to 2 Ta": 1}, "bonds_to_the_slab_Å": {"Cl–Ta": "2.46 to 2.79"}, "mean_bader_charge_e": -0.63, "work_function_eV": 4.46, "largest_move_of_a_slab_atom_Å": 0.07, "the_last_copy's_wavenumbers_cm-1": "81 114 264", "structure_Å": "Cl 2.83 9.01 1.31"}}, {"copies": 4, "per_nm²": 3.6, "each_further_copy_eV": {"rev-vdW-DF2": -3.35, "r²SCAN+rVV10": -3.65, "optB88-vdW": -3.41, "RPBE": -2.95, "range": "0.70 eV, 21% of their mean size (0.30 eV without RPBE)", "signs": "agree"}, "mean_of_all_copies_eV": {"rev-vdW-DF2": -3.35, "r²SCAN+rVV10": -3.65, "optB88-vdW": -3.41, "RPBE": -2.95}, "in_rev-vdW-DF2": {"copies_by_their_bonds": {"Cl to 2 Ta": 4}, "bonds_to_the_slab_Å": {"Cl–Ta": "2.46 to 2.77"}, "to_the_nearest_other_copy_Å": "5.20 to 5.21", "mean_bader_charge_e": -0.62, "work_function_eV": 4.82, "largest_move_of_a_slab_atom_Å": 0.07, "the_last_copy's_wavenumbers_cm-1": "84 119 263", "structure_Å": "Cl 8.19 6.37 1.28; Cl 2.82 3.76 1.28; Cl 2.82 -1.45 1.28; Cl 8.20 1.15 1.28"}}, {"copies": 6, "per_nm²": 5.4, "each_further_copy_eV": {"rev-vdW-DF2": -2.31, "r²SCAN+rVV10": -2.52, "optB88-vdW": -2.36, "RPBE": -1.84, "range": "0.68 eV, 30% of their mean size (0.21 eV without RPBE)", "signs": "agree"}, "mean_of_all_copies_eV": {"rev-vdW-DF2": -3.0, "r²SCAN+rVV10": -3.27, "optB88-vdW": -3.06, "RPBE": -2.58}, "in_rev-vdW-DF2": {"copies_by_their_bonds": {"Cl to 1 Ta": 4, "Cl to 2 Ta": 2}, "bonds_to_the_slab_Å": {"Cl–Ta": "2.32 to 2.54"}, "to_the_nearest_other_copy_Å": "3.20 to 3.45", "mean_bader_charge_e": -0.57, "work_function_eV": 5.55, "largest_move_of_a_slab_atom_Å": 0.25, "the_last_copy_is_bonded": "Cl to 1 Ta", "the_last_copy's_wavenumbers_cm-1": "71 94 332", "structure_Å": "Cl 9.69 6.03 1.06; Cl 4.32 3.44 1.06; Cl 8.00 8.68 1.70; Cl 2.66 6.09 1.71; Cl 2.84 -0.97 1.51; Cl 8.28 1.69 1.56"}}, {"copies": 8, "per_nm²": 7.1, "each_further_copy_eV": {"rev-vdW-DF2": -2.21, "r²SCAN+rVV10": -2.41, "optB88-vdW": -2.22, "RPBE": -1.55, "range": "0.86 eV, 41% of their mean size (0.20 eV without RPBE)", "signs": "agree"}, "mean_of_all_copies_eV": {"rev-vdW-DF2": -2.8, "r²SCAN+rVV10": -3.06, "optB88-vdW": -2.85, "RPBE": -2.32}, "in_rev-vdW-DF2": {"copies_by_their_bonds": {"Cl to 2 Ta": 4, "Cl to 1 Ta": 4}, "bonds_to_the_slab_Å": {"Cl–Ta": "2.39 to 2.51"}, "to_the_nearest_other_copy_Å": "3.16", "mean_bader_charge_e": -0.55, "work_function_eV": 5.88, "largest_move_of_a_slab_atom_Å": 0.25, "the_last_copy_is_bonded": "Cl to 1 Ta", "the_last_copy's_wavenumbers_cm-1": "103 134 294", "structure_Å": "Cl 9.80 0.86 1.03; Cl 9.80 6.07 1.03; Cl 4.43 3.46 1.03; Cl 8.01 8.58 1.72; Cl 2.64 5.98 1.71; Cl 2.64 0.77 1.72; Cl 4.43 8.67 1.03; Cl 8.01 3.37 1.71"}}, {"copies": 9, "per_nm²": 8.0, "each_further_copy_eV": {"rev-vdW-DF2": -1.13, "r²SCAN+rVV10": -1.33, "optB88-vdW": -1.14, "RPBE": -0.32, "range": "1.01 eV, 103% of their mean size (0.20 eV without RPBE)", "signs": "agree"}, "mean_of_all_copies_eV": {"rev-vdW-DF2": -2.62, "r²SCAN+rVV10": -2.86, "optB88-vdW": -2.66, "RPBE": -2.1}, "in_rev-vdW-DF2": {"copies_by_their_bonds": {"Cl to 2 Ta": 5, "Cl to 1 Ta": 3, "Cl to 3 Ta": 1}, "bonds_to_the_slab_Å": {"Cl–Ta": "2.36 to 2.99"}, "to_the_nearest_other_copy_Å": "2.87 to 3.17", "mean_bader_charge_e": -0.55, "work_function_eV": 5.81, "largest_move_of_a_slab_atom_Å": 0.28, "the_last_copy_is_bonded": "Cl to 2 Ta", "the_last_copy's_wavenumbers_cm-1": "140 182 250", "structure_Å": "Cl 7.54 1.26 1.29; Cl 4.52 8.67 1.02; Cl 10.39 1.06 0.98; Cl 10.22 6.23 0.99; Cl 8.09 8.32 1.79; Cl 2.71 0.66 1.76; Cl 2.69 6.07 1.69; Cl 4.37 3.47 1.03; Cl 7.87 4.40 1.34"}}, {"copies": 10, "per_nm²": 8.9, "each_further_copy_eV": {"rev-vdW-DF2": -1.2, "r²SCAN+rVV10": -1.43, "optB88-vdW": -1.2, "RPBE": -0.35, "range": "1.08 eV, 103% of their mean size (0.23 eV without RPBE)", "signs": "agree"}, "mean_of_all_copies_eV": {"rev-vdW-DF2": -2.48, "r²SCAN+rVV10": -2.72, "optB88-vdW": -2.51, "RPBE": -1.93}, "in_rev-vdW-DF2": {"copies_by_their_bonds": {"Cl to 3 Ta": 4, "Cl to 2 Ta": 4, "Cl to 1 Ta": 2}, "bonds_to_the_slab_Å": {"Cl–Ta": "2.36 to 3.06"}, "to_the_nearest_other_copy_Å": "2.85 to 3.08", "mean_bader_charge_e": -0.54, "work_function_eV": 5.7, "largest_move_of_a_slab_atom_Å": 0.27, "the_last_copy_is_bonded": "Cl to 2 Ta", "the_last_copy's_wavenumbers_cm-1": "152 193 253", "structure_Å": "Cl 10.47 1.13 0.99; Cl 10.26 6.28 0.98; Cl 4.91 3.63 0.99; Cl 8.14 8.34 1.79; Cl 2.66 7.05 1.29; Cl 2.73 0.38 1.80; Cl 5.01 8.89 0.99; Cl 7.57 1.26 1.31; Cl 2.10 3.90 1.32; Cl 7.96 4.45 1.30"}}, {"copies": 12, "per_nm²": 10.7, "mean_of_all_copies_eV": {"rev-vdW-DF2": -2.13, "r²SCAN+rVV10": -2.36, "optB88-vdW": -2.18, "RPBE": -1.56}, "in_rev-vdW-DF2": {"copies_by_their_bonds": {"Cl to 2 Ta": 6, "Cl to 1 Ta": 4, "Cl to 3 Ta": 2}, "bonds_to_the_slab_Å": {"Cl–Ta": "2.34 to 2.81"}, "to_the_nearest_other_copy_Å": "2.93 to 3.09", "mean_bader_charge_e": -0.53, "work_function_eV": 5.68, "largest_move_of_a_slab_atom_Å": 1.12, "the_last_copy_is_bonded": "Cl to 2 Ta", "the_last_copy's_wavenumbers_cm-1": "185 238 291", "structure_Å": "Cl 9.94 0.85 1.03; Cl 9.95 6.06 1.03; Cl 5.11 8.71 0.92; Cl 6.75 11.32 1.80; Cl 2.19 8.82 1.24; Cl 2.19 3.61 1.24; Cl 3.57 11.35 1.83; Cl 8.32 3.51 1.66; Cl 6.75 6.11 1.80; Cl 3.57 6.14 1.82; Cl 5.11 3.50 0.92; Cl -2.42 8.72 1.66"}}, {"copies": 13, "per_nm²": 11.6, "mean_of_all_copies_eV": {"rev-vdW-DF2": -1.92, "r²SCAN+rVV10": -2.13, "optB88-vdW": -1.97, "RPBE": -1.34}, "in_rev-vdW-DF2": {"copies_by_their_bonds": {"Cl to 2 Ta": 6, "Cl to 1 Ta": 4, "Cl to 3 Ta": 3}, "bonds_to_the_slab_Å": {"Cl–Ta": "2.33 to 2.80"}, "to_the_nearest_other_copy_Å": "2.71 to 3.04", "mean_bader_charge_e": -0.54, "work_function_eV": 5.7, "largest_move_of_a_slab_atom_Å": 1.16, "the_last_copy_is_bonded": "Cl to 3 Ta", "the_last_copy's_wavenumbers_cm-1": "253 304 345", "structure_Å": "Cl 9.00 8.97 1.62; Cl 6.23 9.60 2.18; Cl 4.68 3.35 0.96; Cl 2.97 5.99 1.72; Cl 10.59 6.23 0.89; Cl 7.46 1.67 1.42; Cl 1.51 3.42 1.81; Cl 1.32 8.65 1.96; Cl 3.09 0.84 1.58; Cl 10.49 0.97 0.94; Cl 7.66 6.30 1.19; Cl 9.27 3.78 1.74; Cl 4.12 8.48 0.89"}}, {"copies": 14, "per_nm²": 12.5, "mean_of_all_copies_eV": {"rev-vdW-DF2": -1.79, "r²SCAN+rVV10": -1.98, "optB88-vdW": -1.83, "RPBE": -1.2}, "in_rev-vdW-DF2": {"copies_by_their_bonds": {"Cl to 2 Ta": 5, "Cl to 1 Ta": 4, "Cl to 3 Ta": 4, "Cl to 4 Ta": 1}, "bonds_to_the_slab_Å": {"Cl–Ta": "2.38 to 3.05"}, "to_the_nearest_other_copy_Å": "2.70 to 3.00", "mean_bader_charge_e": -0.54, "work_function_eV": 5.79, "largest_move_of_a_slab_atom_Å": 1.63, "the_last_copy_is_bonded": "Cl to 4 Ta", "the_last_copy's_wavenumbers_cm-1": "227 269 305", "structure_Å": "Cl 2.92 0.91 1.65; Cl 6.21 4.68 3.01; Cl 1.42 3.59 1.81; Cl 2.98 6.07 1.69; Cl 7.61 1.58 1.31; Cl 10.60 1.28 0.96; Cl 6.43 9.53 1.99; Cl 7.69 6.77 1.42; Cl 8.95 4.07 1.49; Cl 4.13 8.53 0.91; Cl 10.59 6.27 0.88; Cl 1.23 8.72 1.86; Cl 9.11 9.45 0.92; Cl 4.50 3.38 1.05"}}, {"copies": 16, "per_nm²": 14.3, "mean_of_all_copies_eV": {"rev-vdW-DF2": -1.37, "r²SCAN+rVV10": -1.54, "optB88-vdW": -1.41, "RPBE": -0.77}, "in_rev-vdW-DF2": {"copies_by_their_bonds": {"Cl to 2 Ta": 12, "Cl to 1 Ta": 4}, "bonds_to_the_slab_Å": {"Cl–Ta": "2.37 to 2.56"}, "to_the_nearest_other_copy_Å": "2.62 to 2.79", "mean_bader_charge_e": -0.5, "work_function_eV": 5.97, "largest_move_of_a_slab_atom_Å": 1.15, "the_last_copy_is_bonded": "Cl to 2 Ta", "the_last_copy's_wavenumbers_cm-1": "212 261 341", "structure_Å": "Cl 9.82 2.63 2.38; Cl 1.60 9.06 1.39; Cl 7.47 9.10 1.58; Cl 2.10 1.28 1.58; Cl 6.97 1.24 1.39; Cl 9.82 7.84 2.39; Cl 1.60 3.85 1.39; Cl 7.47 3.89 1.59; Cl 2.10 6.49 1.58; Cl 9.96 5.46 0.93; Cl 6.97 6.45 1.39; Cl 4.45 0.03 2.38; Cl 4.59 2.86 0.93; Cl 4.59 8.07 0.93; Cl 4.45 5.24 2.38; Cl 9.96 0.25 0.93"}}], "denser_layers": "The search stopped once further copies bound over 3.5 eV more weakly than a lone one on PET-MAD. Beyond 14 in the cell further copies bind over 3.5 eV more weakly than a lone one in rev-vdW-DF2, so those rows are forced packings. A real layer may saturate well before that, or take up more by rebuilding the face further.", "unevenness": "In rev-vdW-DF2 these counts lie above patches of a thinner and a denser layer: 13 (0.31 eV a cell). Either the copies gather into islands, or the denser layer rebuilds the face, or the cell or the search missed a lower arrangement.", "lower_structures": ["In rev-vdW-DF2, with 16 in the cell, a start in which one of the slab's atoms left its site ended 6.56 eV a cell lower, so that layer is at best metastable."], "whether_the_methods_agree_on_further_copies": {"margin_eV": 0.05, "on_each_member's_sign": {"agree": 6, "disagree": 0}, "on_each_pair's_order": {"agree": 13, "disagree": 0, "too_close_to_tell": 2}}, "doubts": ["Some of these results are doubtful; see the notes after them."], "notes_on_the_results": {"doubts": ["With 12, 13, 14, 16 in the cell, atoms of the slab move by up to 1.6 Å, which the listed structures don't show. So those energies include a lifting of atoms or a rebuilding of the face, which wasn't searched for itself. They can lie several eV a cell above the lowest, so no further copy's energy is listed between such a row and the next."]}, "run_times": ["a search for a fragment's layers with the learned potential PET-MAD (112 atoms): 3,624 s on 16 vCPUs (Intel Xeon).", "anneals by molecular dynamics, and relaxations with a learned potential, and not DFT, 10 runs (97 to 112 atoms): 80 to 201 s each on one shared H100.", "relaxations with a learned potential, and not DFT, 10 runs (97 to 112 atoms): 1 to 2 s each on one shared H100.", "rev-vdW-DF2 relaxation of a slab in our DFT code, 40 runs (96 to 112 atoms): 62 to 1,001 s each on 16 vCPUs (AMD EPYC, Intel Xeon).", "rev-vdW-DF2 single point on a slab in our DFT code, with a search for lower electronic states, 12 runs (96 to 112 atoms): 51 to 2,149 s each on 16 vCPUs (AMD EPYC, Intel Xeon).", "r²SCAN+rVV10 single point on a slab in our DFT code, with a search for lower electronic states, 11 runs (96 to 112 atoms): 277 to 546 s each on 16 vCPUs (AMD EPYC, Intel Xeon).", "optB88-vdW single point on a slab in our DFT code, with a search for lower electronic states, 11 runs (96 to 112 atoms): 78 to 241 s each on 16 vCPUs (AMD EPYC, Intel Xeon).", "RPBE single point on a slab in our DFT code, with a search for lower electronic states, 11 runs (96 to 112 atoms): 70 to 413 s each on 16 vCPUs (AMD EPYC, Intel Xeon).", "rev-vdW-DF2 force constants of an adsorbate by finite differences in our DFT code, 10 runs (97 to 112 atoms): 146 to 363 s each on 16 vCPUs (AMD EPYC, Intel Xeon)."]}